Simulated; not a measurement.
{"formula": "Rh4Sn3Ge", "space_group": "Pm", "property": "orbital make-up of the electronic states", "method": {"name": "r²SCAN, with Löwdin's projections of the states", "program": "our DFT code", "known_error": "In our tests on 61 crystals, our DFT code and VASP agreed within 0.05 eV on a centre and 1 point on a share nine times in ten, but another choice of orbitals often changes a share by 10 to 60% of itself, and typically moves a centre by 0.1 eV, or by 0.3 for an early metal's d and 0.7 for a metal's p."}, "notes": ["Our DFT code projects the states on free atoms' orbitals, made orthogonal by Löwdin's method, and our own script averages over energy, so counts and shares are approximate.", "A shell's centre is the mean energy of the middle 80% of its filled states, over all its element's atoms, and its marks are the means around their 10% and 90% points. Its count includes its share of the bonds, so a formally empty shell has one too.", "Energies are from the Fermi level, and states are counted down to −12 eV, or −17 for Sn 5s, Sn 5p, Ge 4s and Ge 4p. A shell may have gaps between its marks, so its centre is a mean and needn't be a level. Weight in a distant band can pull a mark far out, and the centre too.", "Densities of states are of both spins, and are converged to about 5%, except beside narrow peaks and in dips. Those at the Fermi level are averaged over about 0.1 eV, so beside a steep edge they take in its tail.", "The rest of the states lies in shells that aren't named, such as most elements' outer s, or in no orbital, as between the atoms. Most metals' empty p shells aren't projected on, so their neighbours' counts and shares take in part of that weight.", "These states are calculated without spin–orbit coupling, which would split Sn 5p."], "values": {"filled_shells": {"Rh 4d": {"electrons_per_atom": 8.5, "centre_eV": -2.47, "lower_mark_eV": -4.5, "upper_mark_eV": -1.0}, "Sn 5s": {"electrons_per_atom": 1.4, "centre_eV": -7.68, "lower_mark_eV": -9.5, "upper_mark_eV": -3.5}, "Sn 5p": {"electrons_per_atom": 2.4, "centre_eV": -3.36, "lower_mark_eV": -6.6, "upper_mark_eV": -0.9}, "Ge 4s": {"electrons_per_atom": 1.4, "centre_eV": -8.87, "lower_mark_eV": -10.2, "upper_mark_eV": -4.5}, "Ge 4p": {"electrons_per_atom": 2.5, "centre_eV": -3.5, "lower_mark_eV": -5.9, "upper_mark_eV": -1.0}}, "states_at_the_fermi_level_per_eV_per_atom": 0.39, "mean_states_per_eV_per_atom_in_ranges_from_the_fermi_level": {"−1.5 to 0 eV": 0.85, "−0.3 to 0 eV": 0.46, "0 to 0.3 eV": 0.39, "0 to 1.5 eV": 0.36}, "shares_at_the_fermi_level_percent": {"Rh 4d": 49, "Sn 5p": 29, "Ge 4p": 9, "Sn 5s": 5, "Ge 4s": 2, "the rest": 5}, "states_at_the_fermi_level_per_eV_per_atom_of_its_element": {"Rh 4d": 0.38, "Sn 5s": 0.053, "Sn 5p": 0.3, "Ge 4s": 0.049, "Ge 4p": 0.29}}, "structure": {"cell": {"a": 5.788, "b": 3.796, "c": 6.531, "beta": 90.19}, "sites": [["Rh", "1a", 0, 0, 0], ["Rh", "1a", 0.4799, 0, 0.9413], ["Rh", "1b", 0.0094, 0.5, 0.4647], ["Rh", "1b", 0.4924, 0.5, 0.5366], ["Sn", "1a", 0.2896, 0, 0.3161], ["Sn", "1a", 0.7851, 0, 0.6464], ["Sn", "1b", 0.7094, 0.5, 0.1533], ["Ge", "1b", 0.2097, 0.5, 0.8239]], "relaxed_in": "r²SCAN", "starting_structure": "a calculated one from the Open Quantum Materials Database"}, "ground_state": {"method": "r²SCAN", "program": "our DFT code", "energy_above_hull_meV_per_atom": 40, "magnetic_order": "none"}, "notes_on_the_results": {"notes": ["Within 1.5 eV of the Fermi level the density of states, per eV and atom and averaged over about 0.1 eV, is highest (1.82) at the lower end of that range. Within 1.5 eV of the Fermi level it is lowest (0.23) at +0.70 eV."]}, "run_times": {"this_property": ["Our DFT code, r²SCAN single point with density of states (8 atoms, 324 k-points, 2,040-point k-mesh for the density of states): 64 s on 16 vCPUs (AMD EPYC)."]}}